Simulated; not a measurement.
{"formula": "Mn2CoSn3", "space_group": "Cmmm", "property": "surface energy and work function", "of": {"face": "(0 0 1)", "terminations": ["2 Sn, with Mn2CoSn at 2.26 Å beneath it as cut", "Mn2CoSn, with 2 Sn at 2.26 Å beneath it as cut"]}, "method": {"name": "r²SCAN on a slab", "program": "dft", "known_error": "In our r²SCAN tests on four faces of Fe and Ni, work functions were 0.25 to 1.0 eV too low, and Fe's mean surface energy matched measurement; other magnets' are untested."}, "notes": ["The slab was started in the crystal's magnetic order, and no other was tried at the face.", "The surface stress is rough: in our test on one face of a metal, it went from 0.8 to 1.9 N/m with the mesh and the thickness.", "The moments are sizes, for each element's outermost atoms, however deep those lie. Each is within a sphere whose radius is about 0.4 of its atom's shortest bond, so a change in that bond at the face changes the value by that alone.", "The cut breaks 15.7 Mn–Sn (2.76 Å) and 7.8 Co–Sn (2.73 Å) bonds per nm², for the two new faces together.", "The slab's two sides differ, so its energy and stress are their means, and any pair of numbers is in the order of the terminations.", "The slab is bare and stoichiometric. A learned potential (PET-OMat) chose its cut and starting positions, from which r²SCAN relaxed it, with its middle held. A reconstruction may have been missed, and no other thickness was tried.", "The values leave out spin–orbit coupling.", "The remaining notes are on the crystal's structure and ground state.", "r²SCAN puts the magnetic metals Cr, Fe and Co too low in energy beside many of their compounds, so one that has been made can seem unstable, most of all where that element is among its competing phases. r²SCAN puts grey tin, the reference for Sn, about 0.1 eV per atom too far below white tin, the metal (against the real difference in Mehl et al., arXiv:2010.07168). So a metal's formation energy can be about 0.1 eV too high for each Sn atom, as our fit to measured intermetallics also finds, with a wide scatter. That changes its energy above the hull only where elemental Sn is a competing phase.", "r²SCAN can give a metal moments that are too large, or that the real one lacks, and can choose the wrong order.", "r²SCAN's large moments on Mn made several metals' volumes over 5% too large in our tests."], "values": {"mean_surface_energy_J_per_m2": 0.86, "work_function_eV": [4.48, 4.45], "mean_tensile_surface_stress_averaged_over_directions_N_per_m": 1.8, "outer_atoms_move_out_from_slab_middle_A": [{"Sn": 0.1}, {"Mn": 0.15, "Co": -0.15, "Sn": 0.5}], "moment_within_spheres_of_topmost_atoms_μB": [{"Mn": 3.55, "Co": 1.62}, {"Mn": 3.96, "Co": 1.54}], "their_moment_within_spheres_in_the_crystal_μB": [{"Mn": 3.46, "Co": 1.65}, {"Mn": 3.46, "Co": 1.65}]}, "structure": {"cell": {"a": 5.53, "b": 9.229, "c": 4.528}, "sites": [["Mn", "4e", 0.25, 0.25, 0], ["Co", "2a", 0, 0, 0], ["Sn", "2b", 0.5, 0, 0], ["Sn", "4j", 0, 0.1659, 0.5]], "relaxed_in": "r²SCAN", "starting_structure": "a calculated one from the Open Quantum Materials Database", "slab": {"atoms": 18, "thickness_A": 13.6, "surface_cell": {"a": 5.38, "b": 5.38, "gamma": 118.1}}}, "ground_state": {"method": "r²SCAN", "program": "dft", "energy_above_hull_meV_per_atom": 78, "magnetic_order": "ferromagnetic"}, "notes_on_the_results": {"notes": ["Another cut of this face gives 0.95 J/m²."]}, "run_times": {"this_property": ["The learned potential PET-OMat, first guess at the structure, which DFT may not use (6 atoms): 7 s on 4 vCPUs (AMD EPYC).", "The learned potential PET-OMat, screening and relaxations of candidate slabs, 3 runs (at most 96 atoms): from 32 s (1 face) to 2.6 min (12 faces) on 16 vCPUs (AMD EPYC), summing to 3.8 min.", "r²SCAN relaxation in a fixed cell, 5 runs (spin-polarised, cell with vacuum): from 53 s (18 atoms, 49 k-points, 4 steps) to 4.1 min (36 atoms, 28 k-points, 5 steps) on 16 vCPUs (Intel Xeon), summing to 9.1 min.", "r²SCAN relaxation in a fixed cell (36 atoms, 28 k-points, spin-polarised, cell with vacuum, 5 steps): 6 s on one H100 GPU.", "r²SCAN single point, 5 runs (spin-polarised): from 53 s (6 atoms, 1,815 k-points) to 15 min (12 atoms, 900 k-points) on 4 vCPUs, summing to 35 min.", "r²SCAN single point, 7 runs (spin-polarised): from 29 s (12 atoms, 900 k-points) to 3.6 min (18 atoms, 132 k-points, cell with vacuum) on 16 vCPUs, summing to 13 min.", "Together these used 9.2 vCPU-hours and 6 s of an H100.", "These runs were for 6 cuts of its faces together."]}}